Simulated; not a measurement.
{"material": "amorphous Nb₂Ti₂O₉ on GaN", "family": "amorphous insulators on GaN and silicon carbide", "design": {"channel": "GaN", "host": "Ti", "guest": "Nb", "share": 0.5, "nitrogen": 0}, "what": "one periodic stack of amorphous Nb₂Ti₂O₉ and GaN(0001), with two interfaces", "formula": "Ga120Nb16Ti16H18N120O81", "method": "Quenched from the melt with the learned potential PET-MAD, and partly relaxed in r²SCAN with the channel's inner planes held. The barriers use this stack's line-up, HSE06 edges for the channel, and dielectric-dependent PBE0 edges for the vibrating glass. The channel is two mirrored halves, whose backs are capped with hydrogen and face each other across a gap.", "check_against_measurements": {"summary": "Barriers for holes were compared with 18 photoemission values from three groups, mostly of simple oxides on GaN. A change of insulator within one group's values was 0.63 eV off, against 1.03 eV for predicting no change, but among the metal oxides alone it was hardly better than predicting no change. Barriers for electrons failed the same check (1.6 eV off, no better than no change), and oxynitrides, the interface's own dipole and the other properties are unchecked.", "properties": {"barrier for holes": {"bar": "missed, with an error in a change of 0.63 eV, where 0.5 was allowed and predicting no change gives 1.03", "least_change_taken_as_resolved": "0.65 eV"}}, "failed": {"barrier for electrons": "an error in a change of 1.63 eV, against a bar of 0.50 and 1.60 for predicting no change"}}, "known_limit": "Against 12 measured cases on GaN and SiC, ten of this method's conduction edges were within about 0.8 eV, as often high as low. MgO's was about 3 eV too low, and that of an oxide of Al and Ti 1.5 eV too high. So a change in the barrier for electrons between insulators was no better than predicting none.", "caveats": ["By our own rule, a cell is partly crystallised if its cations' strongest Bragg peak is over half a perfect crystal's. Glassy ones have 0.15 to 0.4 of it, and some lie between.", "The hybrid's gaps of these glasses can miss those of real films by about 2 eV either way. Silica's is 9.9 eV against a measured 8.9 (Afanas'ev and Stesmans, 2000), and MgO's barriers on GaN are 2.3 eV for holes and 0.1 for electrons, against a measured 1.2 and 2.8 (Supardan and colleagues, 2019)."], "against_photoemission": "This very pair wasn't compared. In the check's TiO₂ on GaN, the insulator's conduction edge over the channel's valence edge is 0.53 eV above one group's measured value, and the barrier for holes is 0.34 eV above one group's measured value. This design may miss by another amount.", "quench_ps": 13.8, "partly_crystallised": false, "strongest_bragg_peak_of_the_cations": 0.271, "barriers_ev": {"electrons": 0.531, "holes": 1.475}, "r2scan_gap_at_one_k_point_ev": 2.373, "largest_force_left_ev_angstrom": 0.125, "structure_from_learned_potential": {"lattice_angstrom": [[9.567, 5.524, 0.0], [-9.567, 5.524, 0.0], [0.0, 0.0, 48.81]], "sites_fractional": [["Ga", 0.0022, 0.4998, 0.5755], ["Ga", 0.166, 0.8338, 0.5743], ["Ga", 0.0003, 0.0009, 0.5748], ["Ga", 0.1683, 0.3367, 0.5744], ["Ga", 0.3334, 0.6684, 0.5757], ["Ga", 0.3317, 0.1682, 0.5727], ["Ga", 0.5019, 0.5015, 0.5742], ["Ga", 0.6661, 0.8345, 0.5751], ["Ga", 0.4997, 0.0007, 0.5761], ["Ga", 0.6616, 0.3285, 0.5757], ["Ga", 0.8333, 0.668, 0.576], ["Ga", 0.8354, 0.1676, 0.5747], ["N", 0.1661, 0.667, 0.5616], ["N", 0.334, 0.0013, 0.5617], ["N", 0.163, 0.1675, 0.5612], ["N", 0.336, 0.5043, 0.5615], ["N", 0.5, 0.8348, 0.5625], ["N", 0.5008, 0.3347, 0.5609], ["N", 0.6676, 0.6681, 0.5619], ["N", 0.8329, 0.0, 0.5616], ["N", 0.6667, 0.1646, 0.5621], ["N", 0.8319, 0.4985, 0.5641], ["N", 0.9998, 0.8331, 0.5618], ["N", 0.0009, 0.3342, 0.5615], ["Ga", 0.1667, 0.6665, 0.5218], ["Ga", 0.3338, 0.9999, 0.5217], ["Ga", 0.1656, 0.1667, 0.5214], ["Ga", 0.3338, 0.5009, 0.5217], ["Ga", 0.5, 0.8335, 0.5222], ["Ga", 0.5006, 0.3339, 0.5214], ["Ga", 0.6669, 0.667, 0.5219], ["Ga", 0.8333, 0.0, 0.5218], ["Ga", 0.6665, 0.1661, 0.522], ["Ga", 0.8332, 0.4998, 0.5227], ["Ga", 0.9999, 0.8332, 0.5219], ["Ga", 0.0002, 0.3335, 0.5217], ["N", 0.0, 0.5, 0.5085], ["N", 0.1667, 0.8333, 0.5085], ["N", 0.0, 0.0, 0.5085], ["N", 0.1667, 0.3333, 0.5085], ["N", 0.3333, 0.6667, 0.5085], ["N", 0.3333, 0.1667, 0.5085], ["N", 0.5, 0.5, 0.5085], ["N", 0.6667, 0.8333, 0.5085], ["N", 0.5, 0.0, 0.5085], ["N", 0.6667, 0.3333, 0.5085], ["N", 0.8333, 0.6667, 0.5085], ["N", 0.8333, 0.1667, 0.5085], ["Ga", 0.0, 0.5, 0.4684], ["Ga", 0.1667, 0.8333, 0.4684], ["Ga", 0.0, 0.0, 0.4684], ["Ga", 0.1667, 0.3333, 0.4684], ["Ga", 0.3333, 0.6667, 0.4684], ["Ga", 0.3333, 0.1667, 0.4684], ["Ga", 0.5, 0.5, 0.4684], ["Ga", 0.6667, 0.8333, 0.4684], ["Ga", 0.5, 0.0, 0.4684], ["Ga", 0.6667, 0.3333, 0.4684], ["Ga", 0.8333, 0.6667, 0.4684], ["Ga", 0.8333, 0.1667, 0.4684], ["N", 0.1667, 0.6667, 0.4553], ["N", 0.3333, 1.0, 0.4553], ["N", 0.1667, 0.1667, 0.4553], ["N", 0.3333, 0.5, 0.4553], ["N", 0.5, 0.8333, 0.4553], ["N", 0.5, 0.3333, 0.4553], ["N", 0.6667, 0.6667, 0.4553], ["N", 0.8333, 1.0, 0.4553], ["N", 0.6667, 0.1667, 0.4553], ["N", 0.8333, 0.5, 0.4553], ["N", 0.0, 0.8333, 0.4553], ["N", 1.0, 0.3333, 0.4553], ["Ga", 0.1667, 0.6667, 0.4152], ["Ga", 0.3333, 1.0, 0.4152], ["Ga", 0.1667, 0.1667, 0.4152], ["Ga", 0.3333, 0.5, 0.4152], ["Ga", 0.5, 0.8333, 0.4152], ["Ga", 0.5, 0.3333, 0.4152], ["Ga", 0.6667, 0.6667, 0.4152], ["Ga", 0.8333, 1.0, 0.4152], ["Ga", 0.6667, 0.1667, 0.4152], ["Ga", 0.8333, 0.5, 0.4152], ["Ga", 0.0, 0.8333, 0.4152], ["Ga", 1.0, 0.3333, 0.4152], ["N", 0.0, 0.5, 0.4021], ["N", 0.1667, 0.8333, 0.4021], ["N", 0.0, 0.0, 0.4021], ["N", 0.1667, 0.3333, 0.4021], ["N", 0.3333, 0.6667, 0.4021], ["N", 0.3333, 0.1667, 0.4021], ["N", 0.5, 0.5, 0.4021], ["N", 0.6667, 0.8333, 0.4021], ["N", 0.5, 0.0, 0.4021], ["N", 0.6667, 0.3333, 0.4021], ["N", 0.8333, 0.6667, 0.4021], ["N", 0.8333, 0.1667, 0.4021], ["Ga", 0.0, 0.5, 0.362], ["Ga", 0.1667, 0.8333, 0.362], ["Ga", 0.0, 0.0, 0.362], ["Ga", 0.1667, 0.3333, 0.362], ["Ga", 0.3333, 0.6667, 0.362], ["Ga", 0.3333, 0.1667, 0.362], ["Ga", 0.5, 0.5, 0.362], ["Ga", 0.6667, 0.8333, 0.362], ["Ga", 0.5, 0.0, 0.362], ["Ga", 0.6667, 0.3333, 0.362], ["Ga", 0.8333, 0.6667, 0.362], ["Ga", 0.8333, 0.1667, 0.362], ["N", 0.1667, 0.6667, 0.3489], ["N", 0.3333, 1.0, 0.3489], ["N", 0.1667, 0.1667, 0.3489], ["N", 0.3333, 0.5, 0.3489], ["N", 0.5, 0.8333, 0.3489], ["N", 0.5, 0.3333, 0.3489], ["N", 0.6667, 0.6667, 0.3489], ["N", 0.8333, 1.0, 0.3489], ["N", 0.6667, 0.1667, 0.3489], ["N", 0.8333, 0.5, 0.3489], ["N", 0.0, 0.8333, 0.3489], ["N", 1.0, 0.3333, 0.3489], ["H", 0.3333, 1.0, 0.328], ["H", 0.1667, 0.1667, 0.328], ["H", 0.3333, 0.5, 0.328], ["H", 0.5, 0.8333, 0.328], ["H", 0.6667, 0.6667, 0.328], ["H", 0.6667, 0.1667, 0.328], ["H", 0.8333, 0.5, 0.328], ["H", 0.0, 0.8333, 0.328], ["H", 1.0, 0.3333, 0.328], ["Ga", 0.997, 0.5, 0.0], ["Ga", 0.1636, 0.8307, 0.9997], ["Ga", 0.0029, 0.0023, 0.0003], ["Ga", 0.1667, 0.3371, 0.9991], ["Ga", 0.3326, 0.6722, 0.0018], ["Ga", 0.3387, 0.1672, 0.9972], ["Ga", 0.5023, 0.5058, 0.0026], ["Ga", 0.6682, 0.8355, 0.0011], ["Ga", 0.5023, 0.0017, 0.0022], ["Ga", 0.6652, 0.3352, 0.9987], ["Ga", 0.8342, 0.6698, 0.9989], ["Ga", 0.8322, 0.1706, 0.001], ["N", 0.1615, 0.6654, 0.0139], ["N", 0.3302, 0.9984, 0.0124], ["N", 0.1723, 0.1709, 0.0115], ["N", 0.3332, 0.5043, 0.013], ["N", 0.5028, 0.8356, 0.0143], ["N", 0.499, 0.3344, 0.0129], ["N", 0.6701, 0.6704, 0.0143], ["N", 0.8365, 0.0045, 0.0126], ["N", 0.6668, 0.172, 0.0143], ["N", 0.8304, 0.502, 0.0126], ["N", 0.0002, 0.8347, 0.0134], ["N", 0.0012, 0.3358, 0.0135], ["Ga", 0.1652, 0.6664, 0.0534], ["Ga", 0.3322, 1.0, 0.0527], ["Ga", 0.1684, 0.1677, 0.0522], ["Ga", 0.3329, 0.5003, 0.0532], ["Ga", 0.5007, 0.8337, 0.0538], ["Ga", 0.5001, 0.3325, 0.0528], ["Ga", 0.6681, 0.6674, 0.0536], ["Ga", 0.8341, 0.0009, 0.053], ["Ga", 0.6672, 0.1683, 0.0535], ["Ga", 0.8325, 0.5002, 0.0526], ["Ga", 0.9998, 0.8329, 0.053], ["Ga", 0.0005, 0.3341, 0.0531], ["N", 0.0, 0.5, 0.0663], ["N", 0.1667, 0.8333, 0.0663], ["N", 0.0, 0.0, 0.0663], ["N", 0.1667, 0.3333, 0.0663], ["N", 0.3333, 0.6667, 0.0663], ["N", 0.3333, 0.1667, 0.0663], ["N", 0.5, 0.5, 0.0663], ["N", 0.6667, 0.8333, 0.0663], ["N", 0.5, 0.0, 0.0663], ["N", 0.6667, 0.3333, 0.0663], ["N", 0.8333, 0.6667, 0.0663], ["N", 0.8333, 0.1667, 0.0663], ["Ga", 0.0, 0.5, 0.1064], ["Ga", 0.1667, 0.8333, 0.1064], ["Ga", 0.0, 0.0, 0.1064], ["Ga", 0.1667, 0.3333, 0.1064], ["Ga", 0.3333, 0.6667, 0.1064], ["Ga", 0.3333, 0.1667, 0.1064], ["Ga", 0.5, 0.5, 0.1064], ["Ga", 0.6667, 0.8333, 0.1064], ["Ga", 0.5, 0.0, 0.1064], ["Ga", 0.6667, 0.3333, 0.1064], ["Ga", 0.8333, 0.6667, 0.1064], ["Ga", 0.8333, 0.1667, 0.1064], ["N", 0.1667, 0.6667, 0.1195], ["N", 0.3333, 1.0, 0.1195], ["N", 0.1667, 0.1667, 0.1195], ["N", 0.3333, 0.5, 0.1195], ["N", 0.5, 0.8333, 0.1195], ["N", 0.5, 0.3333, 0.1195], ["N", 0.6667, 0.6667, 0.1195], ["N", 0.8333, 1.0, 0.1195], ["N", 0.6667, 0.1667, 0.1195], ["N", 0.8333, 0.5, 0.1195], ["N", 0.0, 0.8333, 0.1195], ["N", 1.0, 0.3333, 0.1195], ["Ga", 0.1667, 0.6667, 0.1596], ["Ga", 0.3333, 1.0, 0.1596], ["Ga", 0.1667, 0.1667, 0.1596], ["Ga", 0.3333, 0.5, 0.1596], ["Ga", 0.5, 0.8333, 0.1596], ["Ga", 0.5, 0.3333, 0.1596], ["Ga", 0.6667, 0.6667, 0.1596], ["Ga", 0.8333, 1.0, 0.1596], ["Ga", 0.6667, 0.1667, 0.1596], ["Ga", 0.8333, 0.5, 0.1596], ["Ga", 0.0, 0.8333, 0.1596], ["Ga", 1.0, 0.3333, 0.1596], ["N", 0.0, 0.5, 0.1727], ["N", 0.1667, 0.8333, 0.1727], ["N", 0.0, 0.0, 0.1727], ["N", 0.1667, 0.3333, 0.1727], ["N", 0.3333, 0.6667, 0.1727], ["N", 0.3333, 0.1667, 0.1727], ["N", 0.5, 0.5, 0.1727], ["N", 0.6667, 0.8333, 0.1727], ["N", 0.5, 0.0, 0.1727], ["N", 0.6667, 0.3333, 0.1727], ["N", 0.8333, 0.6667, 0.1727], ["N", 0.8333, 0.1667, 0.1727], ["Ga", 0.0, 0.5, 0.2128], ["Ga", 0.1667, 0.8333, 0.2128], ["Ga", 0.0, 0.0, 0.2128], ["Ga", 0.1667, 0.3333, 0.2128], ["Ga", 0.3333, 0.6667, 0.2128], ["Ga", 0.3333, 0.1667, 0.2128], ["Ga", 0.5, 0.5, 0.2128], ["Ga", 0.6667, 0.8333, 0.2128], ["Ga", 0.5, 0.0, 0.2128], ["Ga", 0.6667, 0.3333, 0.2128], ["Ga", 0.8333, 0.6667, 0.2128], ["Ga", 0.8333, 0.1667, 0.2128], ["N", 0.1667, 0.6667, 0.226], ["N", 0.3333, 1.0, 0.226], ["N", 0.1667, 0.1667, 0.226], ["N", 0.3333, 0.5, 0.226], ["N", 0.5, 0.8333, 0.226], ["N", 0.5, 0.3333, 0.226], ["N", 0.6667, 0.6667, 0.226], ["N", 0.8333, 1.0, 0.226], ["N", 0.6667, 0.1667, 0.226], ["N", 0.8333, 0.5, 0.226], ["N", 0.0, 0.8333, 0.226], ["N", 1.0, 0.3333, 0.226], ["H", 0.3333, 1.0, 0.2468], ["H", 0.1667, 0.1667, 0.2468], ["H", 0.3333, 0.5, 0.2468], ["H", 0.5, 0.8333, 0.2468], ["H", 0.6667, 0.6667, 0.2468], ["H", 0.6667, 0.1667, 0.2468], ["H", 0.8333, 0.5, 0.2468], ["H", 0.0, 0.8333, 0.2468], ["H", 1.0, 0.3333, 0.2468], ["O", 0.2041, 0.3713, 0.6118], ["O", 0.7174, 0.8763, 0.7855], ["O", 0.3033, 0.4559, 0.6586], ["O", 0.9819, 0.9814, 0.6126], ["O", 0.5266, 0.5228, 0.9648], ["O", 0.8255, 0.2033, 0.9645], ["Ti", 0.1865, 0.3265, 0.6872], ["Nb", 0.0255, 0.8726, 0.9369], ["O", 0.4696, 0.8087, 0.8222], ["Ti", 0.5384, 0.1541, 0.6383], ["O", 0.2991, 0.021, 0.7128], ["O", 0.5489, 0.7041, 0.9144], ["Nb", 0.2354, 0.7352, 0.9353], ["O", 0.6186, 0.2775, 0.6118], ["O", 0.6586, 0.1762, 0.9188], ["O", 0.0879, 0.9558, 0.6844], ["O", 0.6059, 0.3976, 0.8637], ["Nb", 0.6933, 0.7129, 0.9378], ["O", 0.4681, 0.5377, 0.8648], ["Ti", 0.7522, 0.5699, 0.7859], ["O", 0.3539, 0.9998, 0.6575], ["O", 0.9847, 0.3476, 0.9184], ["O", 0.1061, 0.1894, 0.913], ["Nb", 0.2802, 0.6818, 0.8382], ["O", 0.2165, 0.434, 0.8841], ["Ti", 0.9141, 0.1547, 0.7353], ["O", 0.0057, 0.3498, 0.7444], ["O", 0.8361, 0.3497, 0.8619], ["O", 0.2008, 0.4724, 0.7084], ["O", 0.3512, 0.3735, 0.9212], ["Nb", 0.6383, 0.2655, 0.8821], ["O", 0.6736, 0.8229, 0.9638], ["O", 0.1395, 0.8615, 0.7588], ["O", 0.0277, 0.9916, 0.9629], ["O", 0.0563, 0.6986, 0.9118], ["O", 0.2088, 0.6767, 0.6567], ["O", 0.0467, 0.2668, 0.8436], ["O", 0.6889, 0.1717, 0.6569], ["O", 0.1864, 0.1873, 0.658], ["O", 0.8921, 0.3279, 0.8022], ["Ti", 0.4003, 0.6074, 0.8921], ["Nb", 0.8423, 0.3438, 0.7668], ["O", 0.3128, 0.189, 0.6094], ["O", 0.7574, 0.1712, 0.7499], ["O", 0.1167, 0.7002, 0.7116], ["O", 0.2555, 0.5869, 0.9213], ["O", 0.1369, 0.8128, 0.961], ["Nb", 0.1711, 0.5153, 0.6374], ["O", 0.2228, 0.6444, 0.7594], ["O", 0.8139, 0.4396, 0.9074], ["O", 0.4776, 0.9879, 0.6146], ["O", 0.9506, 0.0619, 0.7607], ["O", 0.6997, 0.7741, 0.8442], ["Nb", 0.8298, 0.8431, 0.6311], ["Ti", 0.8169, 0.8763, 0.7523], ["O", 0.7596, 0.0682, 0.8335], ["Ti", 0.8604, 0.1873, 0.6476], ["Ti", 0.1225, 0.5461, 0.7305], ["O", 0.3191, 0.7269, 0.9671], ["Nb", 0.845, 0.3413, 0.9406], ["O", 0.7523, 0.6872, 0.7611], ["O", 0.9325, 0.6501, 0.7981], ["O", 0.9459, 0.8625, 0.7261], ["O", 0.6797, 0.837, 0.6133], ["O", 0.9651, 0.5417, 0.7537], ["O", 0.6637, 0.3507, 0.9599], ["Nb", 0.6615, 0.8801, 0.8212], ["O", 0.3231, 0.681, 0.6135], ["O", 0.8178, 0.7937, 0.6706], ["O", 0.2111, 0.758, 0.8103], ["O", 0.1773, 0.8347, 0.6122], ["O", 0.6422, 0.5446, 0.8156], ["O", 0.4523, 0.2638, 0.6569], ["O", 0.03, 0.3468, 0.6596], ["O", 0.9711, 0.4951, 0.9624], ["O", 0.557, 0.1156, 0.863], ["Nb", 0.2909, 0.1246, 0.6788], ["O", 0.8296, 0.694, 0.6135], ["O", 0.387, 0.1826, 0.9596], ["O", 0.0998, 0.6112, 0.858], ["O", 0.1691, 0.9949, 0.9139], ["O", 0.8562, 0.8299, 0.9174], ["Ti", 0.8816, 0.2537, 0.8369], ["O", 0.3749, 0.732, 0.8727], ["Ti", 0.2308, 0.3632, 0.8534], ["Ti", 0.4842, 0.0879, 0.9363], ["O", 0.2658, 0.5176, 0.8281], ["O", 0.8401, 0.7001, 0.9614], ["O", 0.3009, 0.2673, 0.7031], ["O", 0.5243, 0.029, 0.9657], ["O", 0.8543, 0.1775, 0.6121], ["Ti", 0.1562, 0.3638, 0.926], ["O", 0.7796, 0.951, 0.7213], ["O", 0.6452, 0.5264, 0.9195], ["O", 0.7037, 0.3933, 0.7723], ["O", 0.2669, 0.2261, 0.8658], ["O", 0.4646, 0.2261, 0.9094], ["Ti", 0.259, 0.1859, 0.9019], ["O", 0.4947, 0.4829, 0.6122], ["O", 0.842, 0.6376, 0.8663], ["O", 0.0358, 0.4965, 0.6128], ["O", 0.3672, 0.9061, 0.9218], ["Nb", 0.5125, 0.3829, 0.9398], ["Ti", 0.645, 0.5718, 0.8519], ["Nb", 0.1225, 0.8687, 0.7178], ["O", 0.8615, 0.0293, 0.6599], ["Nb", 0.9464, 0.5731, 0.8822], ["O", 0.1641, 0.3566, 0.9622], ["Ti", 0.9056, 0.9495, 0.6912], ["Nb", 0.103, 0.7054, 0.7785], ["O", 0.0128, 0.166, 0.7038], ["Ti", 0.3044, 0.8388, 0.6334], ["Nb", 0.3493, 0.3403, 0.6312]]}, "structure_after_r2scan": {"lattice_angstrom": [[9.567, 5.524, 0.0], [-9.567, 5.524, 0.0], [0.0, 0.0, 48.81]], "sites_fractional": [["Ga", 0.0012, 0.4973, 0.5753], ["Ga", 0.1652, 0.8311, 0.5741], ["Ga", 0.9986, 0.9979, 0.5747], ["Ga", 0.1677, 0.334, 0.5744], ["Ga", 0.3323, 0.6654, 0.5754], ["Ga", 0.3304, 0.1659, 0.5727], ["Ga", 0.5005, 0.4987, 0.5742], ["Ga", 0.6647, 0.8317, 0.5745], ["Ga", 0.4984, 0.9979, 0.576], ["Ga", 0.6599, 0.3254, 0.5757], ["Ga", 0.8321, 0.6653, 0.5754], ["Ga", 0.8343, 0.1648, 0.5744], ["N", 0.1652, 0.6644, 0.5615], ["N", 0.333, 0.9991, 0.5618], ["N", 0.1618, 0.1651, 0.5611], ["N", 0.3351, 0.5016, 0.5615], ["N", 0.4985, 0.8324, 0.5623], ["N", 0.4997, 0.3323, 0.5609], ["N", 0.666, 0.6651, 0.5616], ["N", 0.8318, 0.9976, 0.5614], ["N", 0.6655, 0.1623, 0.5621], ["N", 0.8307, 0.4954, 0.5639], ["N", 0.9993, 0.8308, 0.5617], ["N", 0.0003, 0.3319, 0.5615], ["Ga", 0.1666, 0.6662, 0.5218], ["Ga", 0.3337, 0.9997, 0.5217], ["Ga", 0.1654, 0.1665, 0.5214], ["Ga", 0.3338, 0.5006, 0.5217], ["Ga", 0.4997, 0.8333, 0.5221], ["Ga", 0.5005, 0.3337, 0.5214], ["Ga", 0.6666, 0.6665, 0.5218], ["Ga", 0.8332, 0.9998, 0.5217], ["Ga", 0.6663, 0.1658, 0.522], ["Ga", 0.833, 0.4993, 0.5226], ["Ga", 0.9999, 0.8331, 0.5218], ["Ga", 0.0002, 0.3332, 0.5217], ["N", 0.0, 0.5, 0.5085], ["N", 0.1667, 0.8333, 0.5085], ["N", 0.0, 0.0, 0.5085], ["N", 0.1667, 0.3333, 0.5085], ["N", 0.3333, 0.6667, 0.5085], ["N", 0.3333, 0.1667, 0.5085], ["N", 0.5, 0.5, 0.5085], ["N", 0.6667, 0.8333, 0.5085], ["N", 0.5, 0.0, 0.5085], ["N", 0.6667, 0.3333, 0.5085], ["N", 0.8333, 0.6667, 0.5085], ["N", 0.8333, 0.1667, 0.5085], ["Ga", 0.0, 0.5, 0.4684], ["Ga", 0.1667, 0.8333, 0.4684], ["Ga", 0.0, 0.0, 0.4684], ["Ga", 0.1667, 0.3333, 0.4684], ["Ga", 0.3333, 0.6667, 0.4684], ["Ga", 0.3333, 0.1667, 0.4684], ["Ga", 0.5, 0.5, 0.4684], ["Ga", 0.6667, 0.8333, 0.4684], ["Ga", 0.5, 0.0, 0.4684], ["Ga", 0.6667, 0.3333, 0.4684], ["Ga", 0.8333, 0.6667, 0.4684], ["Ga", 0.8333, 0.1667, 0.4684], ["N", 0.1667, 0.6667, 0.4553], ["N", 0.3333, 1.0, 0.4553], ["N", 0.1667, 0.1667, 0.4553], ["N", 0.3333, 0.5, 0.4553], ["N", 0.5, 0.8333, 0.4553], ["N", 0.5, 0.3333, 0.4553], ["N", 0.6667, 0.6667, 0.4553], ["N", 0.8333, 1.0, 0.4553], ["N", 0.6667, 0.1667, 0.4553], ["N", 0.8333, 0.5, 0.4553], ["N", 0.0, 0.8333, 0.4553], ["N", 1.0, 0.3333, 0.4553], ["Ga", 0.1667, 0.6667, 0.4152], ["Ga", 0.3333, 1.0, 0.4152], ["Ga", 0.1667, 0.1667, 0.4152], ["Ga", 0.3333, 0.5, 0.4152], ["Ga", 0.5, 0.8333, 0.4152], ["Ga", 0.5, 0.3333, 0.4152], ["Ga", 0.6667, 0.6667, 0.4152], ["Ga", 0.8333, 1.0, 0.4152], ["Ga", 0.6667, 0.1667, 0.4152], ["Ga", 0.8333, 0.5, 0.4152], ["Ga", 0.0, 0.8333, 0.4152], ["Ga", 1.0, 0.3333, 0.4152], ["N", 0.0, 0.5, 0.4021], ["N", 0.1667, 0.8333, 0.4021], ["N", 0.0, 0.0, 0.4021], ["N", 0.1667, 0.3333, 0.4021], ["N", 0.3333, 0.6667, 0.4021], ["N", 0.3333, 0.1667, 0.4021], ["N", 0.5, 0.5, 0.4021], ["N", 0.6667, 0.8333, 0.4021], ["N", 0.5, 0.0, 0.4021], ["N", 0.6667, 0.3333, 0.4021], ["N", 0.8333, 0.6667, 0.4021], ["N", 0.8333, 0.1667, 0.4021], ["Ga", 0.0, 0.5, 0.362], ["Ga", 0.1667, 0.8333, 0.362], ["Ga", 0.0, 0.0, 0.362], ["Ga", 0.1667, 0.3333, 0.362], ["Ga", 0.3333, 0.6667, 0.362], ["Ga", 0.3333, 0.1667, 0.362], ["Ga", 0.5, 0.5, 0.362], ["Ga", 0.6667, 0.8333, 0.362], ["Ga", 0.5, 0.0, 0.362], ["Ga", 0.6667, 0.3333, 0.362], ["Ga", 0.8333, 0.6667, 0.362], ["Ga", 0.8333, 0.1667, 0.362], ["N", 0.1667, 0.6667, 0.3489], ["N", 0.3333, 1.0, 0.3489], ["N", 0.1667, 0.1667, 0.3489], ["N", 0.3333, 0.5, 0.3489], ["N", 0.5, 0.8333, 0.3489], ["N", 0.5, 0.3333, 0.3489], ["N", 0.6667, 0.6667, 0.3489], ["N", 0.8333, 1.0, 0.3489], ["N", 0.6667, 0.1667, 0.3489], ["N", 0.8333, 0.5, 0.3489], ["N", 0.0, 0.8333, 0.3489], ["N", 1.0, 0.3333, 0.3489], ["H", 0.3333, 1.0, 0.328], ["H", 0.1667, 0.1667, 0.328], ["H", 0.3333, 0.5, 0.328], ["H", 0.5, 0.8333, 0.328], ["H", 0.6667, 0.6667, 0.328], ["H", 0.6667, 0.1667, 0.328], ["H", 0.8333, 0.5, 0.328], ["H", 0.0, 0.8333, 0.328], ["H", 1.0, 0.3333, 0.328], ["Ga", 0.9971, 0.4988, 0.9992], ["Ga", 0.1645, 0.8303, 0.0], ["Ga", 0.0047, 0.0024, 0.0006], ["Ga", 0.1682, 0.3367, 0.9996], ["Ga", 0.3337, 0.6714, 0.002], ["Ga", 0.3396, 0.1667, 0.9971], ["Ga", 0.5035, 0.5051, 0.0018], ["Ga", 0.6683, 0.8346, 0.0005], ["Ga", 0.503, 0.0018, 0.0023], ["Ga", 0.6665, 0.3348, 0.9984], ["Ga", 0.8353, 0.6701, 0.999], ["Ga", 0.8331, 0.1694, 0.0011], ["N", 0.1621, 0.6641, 0.0136], ["N", 0.3314, 0.9985, 0.0125], ["N", 0.1738, 0.1708, 0.0117], ["N", 0.3354, 0.5042, 0.013], ["N", 0.5038, 0.8355, 0.0141], ["N", 0.5007, 0.3345, 0.0126], ["N", 0.6706, 0.6701, 0.0139], ["N", 0.8367, 0.003, 0.0125], ["N", 0.668, 0.1719, 0.014], ["N", 0.8319, 0.5017, 0.0122], ["N", 0.0011, 0.8342, 0.0135], ["N", 0.0017, 0.3355, 0.0133], ["Ga", 0.165, 0.666, 0.0533], ["Ga", 0.3323, 0.0001, 0.0528], ["Ga", 0.1686, 0.1676, 0.0524], ["Ga", 0.3334, 0.5003, 0.0532], ["Ga", 0.5009, 0.8337, 0.0537], ["Ga", 0.5002, 0.3326, 0.0527], ["Ga", 0.668, 0.6673, 0.0534], ["Ga", 0.8339, 0.0005, 0.053], ["Ga", 0.6672, 0.1684, 0.0535], ["Ga", 0.8328, 0.5002, 0.0525], ["Ga", 0.9998, 0.8328, 0.0531], ["Ga", 0.0005, 0.3342, 0.053], ["N", 0.0, 0.5, 0.0663], ["N", 0.1667, 0.8333, 0.0663], ["N", 0.0, 0.0, 0.0663], ["N", 0.1667, 0.3333, 0.0663], ["N", 0.3333, 0.6667, 0.0663], ["N", 0.3333, 0.1667, 0.0663], ["N", 0.5, 0.5, 0.0663], ["N", 0.6667, 0.8333, 0.0663], ["N", 0.5, 0.0, 0.0663], ["N", 0.6667, 0.3333, 0.0663], ["N", 0.8333, 0.6667, 0.0663], ["N", 0.8333, 0.1667, 0.0663], ["Ga", 0.0, 0.5, 0.1064], ["Ga", 0.1667, 0.8333, 0.1064], ["Ga", 0.0, 0.0, 0.1064], ["Ga", 0.1667, 0.3333, 0.1064], ["Ga", 0.3333, 0.6667, 0.1064], ["Ga", 0.3333, 0.1667, 0.1064], ["Ga", 0.5, 0.5, 0.1064], ["Ga", 0.6667, 0.8333, 0.1064], ["Ga", 0.5, 0.0, 0.1064], ["Ga", 0.6667, 0.3333, 0.1064], ["Ga", 0.8333, 0.6667, 0.1064], ["Ga", 0.8333, 0.1667, 0.1064], ["N", 0.1667, 0.6667, 0.1195], ["N", 0.3333, 1.0, 0.1195], ["N", 0.1667, 0.1667, 0.1195], ["N", 0.3333, 0.5, 0.1195], ["N", 0.5, 0.8333, 0.1195], ["N", 0.5, 0.3333, 0.1195], ["N", 0.6667, 0.6667, 0.1195], ["N", 0.8333, 1.0, 0.1195], ["N", 0.6667, 0.1667, 0.1195], ["N", 0.8333, 0.5, 0.1195], ["N", 0.0, 0.8333, 0.1195], ["N", 1.0, 0.3333, 0.1195], ["Ga", 0.1667, 0.6667, 0.1596], ["Ga", 0.3333, 1.0, 0.1596], ["Ga", 0.1667, 0.1667, 0.1596], ["Ga", 0.3333, 0.5, 0.1596], ["Ga", 0.5, 0.8333, 0.1596], ["Ga", 0.5, 0.3333, 0.1596], ["Ga", 0.6667, 0.6667, 0.1596], ["Ga", 0.8333, 1.0, 0.1596], ["Ga", 0.6667, 0.1667, 0.1596], ["Ga", 0.8333, 0.5, 0.1596], ["Ga", 0.0, 0.8333, 0.1596], ["Ga", 1.0, 0.3333, 0.1596], ["N", 0.0, 0.5, 0.1727], ["N", 0.1667, 0.8333, 0.1727], ["N", 0.0, 0.0, 0.1727], ["N", 0.1667, 0.3333, 0.1727], ["N", 0.3333, 0.6667, 0.1727], ["N", 0.3333, 0.1667, 0.1727], ["N", 0.5, 0.5, 0.1727], ["N", 0.6667, 0.8333, 0.1727], ["N", 0.5, 0.0, 0.1727], ["N", 0.6667, 0.3333, 0.1727], ["N", 0.8333, 0.6667, 0.1727], ["N", 0.8333, 0.1667, 0.1727], ["Ga", 0.0, 0.5, 0.2128], ["Ga", 0.1667, 0.8333, 0.2128], ["Ga", 0.0, 0.0, 0.2128], ["Ga", 0.1667, 0.3333, 0.2128], ["Ga", 0.3333, 0.6667, 0.2128], ["Ga", 0.3333, 0.1667, 0.2128], ["Ga", 0.5, 0.5, 0.2128], ["Ga", 0.6667, 0.8333, 0.2128], ["Ga", 0.5, 0.0, 0.2128], ["Ga", 0.6667, 0.3333, 0.2128], ["Ga", 0.8333, 0.6667, 0.2128], ["Ga", 0.8333, 0.1667, 0.2128], ["N", 0.1667, 0.6667, 0.226], ["N", 0.3333, 1.0, 0.226], ["N", 0.1667, 0.1667, 0.226], ["N", 0.3333, 0.5, 0.226], ["N", 0.5, 0.8333, 0.226], ["N", 0.5, 0.3333, 0.226], ["N", 0.6667, 0.6667, 0.226], ["N", 0.8333, 1.0, 0.226], ["N", 0.6667, 0.1667, 0.226], ["N", 0.8333, 0.5, 0.226], ["N", 0.0, 0.8333, 0.226], ["N", 1.0, 0.3333, 0.226], ["H", 0.3333, 1.0, 0.2468], ["H", 0.1667, 0.1667, 0.2468], ["H", 0.3333, 0.5, 0.2468], ["H", 0.5, 0.8333, 0.2468], ["H", 0.6667, 0.6667, 0.2468], ["H", 0.6667, 0.1667, 0.2468], ["H", 0.8333, 0.5, 0.2468], ["H", 0.0, 0.8333, 0.2468], ["H", 1.0, 0.3333, 0.2468], ["O", 0.2023, 0.3652, 0.6118], ["O", 0.6816, 0.836, 0.7809], ["O", 0.2963, 0.4397, 0.659], ["O", 0.9765, 0.9745, 0.6122], ["O", 0.5319, 0.5187, 0.9639], ["O", 0.8226, 0.193, 0.9642], ["Ti", 0.175, 0.3065, 0.6866], ["Nb", 0.0277, 0.8702, 0.9376], ["O", 0.4437, 0.7824, 0.8195], ["Ti", 0.5332, 0.1459, 0.6381], ["O", 0.2855, 0.9991, 0.7121], ["O", 0.5476, 0.684, 0.913], ["Nb", 0.2359, 0.7284, 0.9358], ["O", 0.6127, 0.2703, 0.6117], ["O", 0.6571, 0.1697, 0.9182], ["O", 0.0786, 0.9373, 0.6833], ["O", 0.6055, 0.3742, 0.8628], ["Nb", 0.6945, 0.7076, 0.9376], ["O", 0.4539, 0.5088, 0.8637], ["Ti", 0.7315, 0.5385, 0.784], ["O", 0.3485, 0.99, 0.6569], ["O", 0.9808, 0.3242, 0.9188], ["O", 0.1098, 0.1802, 0.915], ["Nb", 0.2636, 0.6586, 0.8382], ["O", 0.2071, 0.4149, 0.8836], ["Ti", 0.8964, 0.127, 0.7346], ["O", 0.9894, 0.3232, 0.7431], ["O", 0.7985, 0.2666, 0.8592], ["O", 0.1865, 0.4519, 0.7078], ["O", 0.3575, 0.3752, 0.9202], ["Nb", 0.6302, 0.2323, 0.8797], ["O", 0.6717, 0.8175, 0.963], ["O", 0.119, 0.8343, 0.7579], ["O", 0.0302, 0.9899, 0.9634], ["O", 0.0542, 0.7083, 0.9136], ["O", 0.2068, 0.6655, 0.6564], ["O", 0.0434, 0.2353, 0.842], ["O", 0.6833, 0.1622, 0.6567], ["O", 0.1774, 0.1708, 0.6573], ["O", 0.8825, 0.302, 0.8004], ["Ti", 0.3938, 0.5862, 0.8917], ["Nb", 0.8267, 0.3168, 0.7654], ["O", 0.3092, 0.1814, 0.6094], ["O", 0.7407, 0.1446, 0.748], ["O", 0.1011, 0.6769, 0.7108], ["O", 0.2482, 0.5781, 0.9199], ["O", 0.1403, 0.8085, 0.9616], ["Nb", 0.1659, 0.5029, 0.6369], ["O", 0.2045, 0.6187, 0.7592], ["O", 0.8314, 0.4306, 0.9026], ["O", 0.4735, 0.9807, 0.6142], ["O", 0.9281, 0.0301, 0.76], ["O", 0.6743, 0.7393, 0.8396], ["Nb", 0.8229, 0.8348, 0.6303], ["Ti", 0.7968, 0.8462, 0.7502], ["O", 0.7478, 0.0296, 0.8277], ["Ti", 0.8529, 0.1745, 0.6473], ["Ti", 0.106, 0.5218, 0.73], ["O", 0.3232, 0.7164, 0.9663], ["Nb", 0.8446, 0.3275, 0.9397], ["O", 0.7385, 0.658, 0.7587], ["O", 0.9097, 0.6169, 0.7969], ["O", 0.9327, 0.8419, 0.7241], ["O", 0.6731, 0.8294, 0.6126], ["O", 0.948, 0.5155, 0.7524], ["O", 0.6651, 0.3435, 0.9594], ["Nb", 0.6336, 0.8428, 0.8169], ["O", 0.3215, 0.6722, 0.6132], ["O", 0.8079, 0.7786, 0.6691], ["O", 0.1852, 0.7264, 0.8101], ["O", 0.1744, 0.823, 0.612], ["O", 0.6226, 0.5079, 0.8142], ["O", 0.4451, 0.2521, 0.6572], ["O", 0.0239, 0.3328, 0.6587], ["O", 0.9697, 0.4849, 0.9612], ["O", 0.5092, 0.077, 0.8654], ["Nb", 0.279, 0.105, 0.6783], ["O", 0.8242, 0.6866, 0.6128], ["O", 0.3874, 0.1777, 0.9596], ["O", 0.0851, 0.5979, 0.8598], ["O", 0.176, 0.99, 0.915], ["O", 0.8593, 0.8263, 0.9175], ["Ti", 0.8742, 0.2117, 0.8335], ["O", 0.3703, 0.7098, 0.8713], ["Ti", 0.2249, 0.342, 0.8534], ["Ti", 0.4797, 0.08, 0.9365], ["O", 0.2463, 0.4952, 0.8278], ["O", 0.842, 0.6967, 0.9613], ["O", 0.2881, 0.2476, 0.7027], ["O", 0.5216, 0.0208, 0.9655], ["O", 0.8493, 0.1698, 0.6118], ["Ti", 0.1589, 0.3551, 0.9265], ["O", 0.7643, 0.9272, 0.7194], ["O", 0.6584, 0.5214, 0.9191], ["O", 0.6869, 0.3645, 0.7701], ["O", 0.2648, 0.2094, 0.8667], ["O", 0.4651, 0.2211, 0.9102], ["Ti", 0.2633, 0.1791, 0.9029], ["O", 0.4897, 0.4741, 0.6121], ["O", 0.8267, 0.6313, 0.8655], ["O", 0.0329, 0.4889, 0.6125], ["O", 0.3671, 0.897, 0.9216], ["Nb", 0.5213, 0.3793, 0.9388], ["Ti", 0.6316, 0.5425, 0.8506], ["Nb", 0.1093, 0.8459, 0.717], ["O", 0.8541, 0.0151, 0.6587], ["Nb", 0.9473, 0.5914, 0.8837], ["O", 0.1703, 0.3553, 0.9626], ["Ti", 0.8949, 0.9308, 0.6902], ["Nb", 0.0832, 0.6784, 0.7777], ["O", 0.9999, 0.1453, 0.7031], ["Ti", 0.3016, 0.8266, 0.633], ["Nb", 0.349, 0.332, 0.6318]]}, "definitions": "The barrier for holes is the channel's valence edge less the insulator's, and that for electrons is the insulator's conduction edge less the channel's. By our own rule, the glass's valence edge passes over one filled level for every 20 anions, which in oxides usually puts it 0.2 to 0.7 eV under the highest, and with nitrogen can put it further. Its conduction edge passes over up to as many empty levels that are spread over fewer than ten atoms.", "run_times": ["r²SCAN and HSE06 on the channel's crystal (4 atoms): 11 s on 16 vCPUs (Intel Xeon).", "melt, quench and vibrations of the glass with PET-MAD, 6 runs (104 atoms): 1,582 to 1,771 s each on 4 vCPUs (AMD EPYC).", "r²SCAN relaxation of the glass in the DFT code, 6 runs (104 atoms): 267 to 966 s each on 16 vCPUs (AMD EPYC, Intel Xeon).", "levels of the glass in the DFT code, once with HSE06 and twice with dielectric-dependent PBE0, 6 runs (104 atoms): 393 to 732 s each on 16 vCPUs (AMD EPYC, Intel Xeon).", "melt and quench of the insulator on the channel with PET-MAD, 10 runs (281 atoms): 869 to 2,009 s each on 16 vCPUs (AMD EPYC, Intel Xeon).", "r²SCAN relaxation of the stack in the DFT code, 10 runs (371 atoms): 467 to 696 s each on 16 vCPUs (AMD EPYC, Intel Xeon)."]}